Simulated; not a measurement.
{"fragment": "CH3", "formula": "CH3", "covered_by": "F*, 8 in the cell, or 7.1 a nm²", "face": "Mo(110)", "about": "Part of a network of reactions for the thermal atomic layer deposition of Mo on itself. The slab was cut from the crystal at rev-vdW-DF2's lattice (a = 3.149 Å), and is 6.7 Å thick, with its lowest 50% of atoms held. In rev-vdW-DF2's tests of this slab with Cl, CO and an adatom, a finer k-mesh than the energies' moved an energy of adsorption by up to 0.03 eV (1.5%), a wider cell (where the site was the same) by 0.02 eV (0.8%), and more held layers by 0.02 eV (0.9%), where the percentages are of those energies' mean size. ", "method": "Plane-wave PAW DFT in our DFT code. rev-vdW-DF2 made the structures and vibrations, from starts that learned potentials proposed, and r²SCAN+rVV10, optB88-vdW and RPBE are single points on those structures. optB88-vdW is close kin to rev-vdW-DF2, so their agreement shows little. RPBE has no dispersion, so it binds large fragments too weakly, to the slab and to each other. A star marks what is adsorbed. Energies are electronic, with no zero-point energy unless they say so. PET-MAD ran with D3 dispersion. The slab is Mo64, with its lowest 32 atoms held, in a cell of 1.12 nm² by 22.5 Å, with a dipole correction. Its k-mesh is 2×2 shifted for structures and 3×3 for energies, which are extrapolated from a Gaussian smearing of 0.2 eV. Each energy had a search for lower electronic states. rev-vdW-DF2's also tested for a magnet, and the other methods have spin only where it found one. In a bond or a structure the slab's atoms are marked (s) and the layer's (l), and z is from the slab's highest atom under the layer alone. Atoms count as bonded within 1.22 times the sum of their covalent radii plus 0.1 Å, and hollows of different stacking aren't told apart. Wavenumbers are with the slab held still, so by the reduced mass the stretch of a bond to one of its atoms is too low, by up to about half where that atom is much the lighter. The layer is held still too, so the stretch of a heavy atom's bond to one of its light atoms can be several times too low. The layer's copies are spectators, and whatever the equation names is added to them. Every structure has that same count, which stay whole on the slab but are arranged anew, and its energy is taken against the layer alone, as its own search arranged it, which needn't be the lowest way. What is added can squeeze the spectators into the rest of a small cell, which can cost more than on a wide face at this coverage. Only a metal atom that is added, bare or in a complex, may bond to spectators, and not if one of its ligands is their like. Any other bond to one counts as another species, and so as another step. Whether such a layer would form, or last at a process's temperature, isn't tested here.", "the_layer_alone_in_rev-vdW-DF2": {"copies_by_their_bonds": {"F to 2 Mo": 8}}, "known_errors": ["Against 9 binding energies of H, O and small molecules on Ru, Rh and Ir, derived from measurements, the mean absolute error was 0.33 eV (29% of the mean size) in rev-vdW-DF2, 0.49 (43%) in r²SCAN+rVV10, 0.33 (29%) in optB88-vdW and 0.29 (25%) in RPBE. In rev-vdW-DF2, all of them were too strong. RPBE's error is mostly that of NH₃ and two alkanes, which it binds too weakly or not at all. In rev-vdW-DF2, 7 differences between them of over 0.2 eV (0.61 on average) were 25% off, and 100% had the right sign. So rev-vdW-DF2 missed our pass mark (0.2 eV and 25%, with differences under 50% off and 85% right in sign). Trends between faces are barely tested. No measured case had a halogen, a precursor or a large ligand, or was on Mo or a compound.", "That check is of clean faces. Among spectators only two values were checked, water's binding among O on Ru and CO's barrier to burning among O on Rh (with 0.44 of a layer, against the measured 0.5), and the mean absolute error was 0.18 eV (20% of the mean size) in rev-vdW-DF2, 0.33 (37%) in r²SCAN+rVV10, 0.18 (21%) in optB88-vdW and 0.27 (30%) in RPBE. These are too few for a pass.", "A lower arrangement may exist. A fragment that is no step's reactant has seldom had such a start.", "Of 161 random states and tops on covered faces, a search twice as long from another seed found one lower by over 0.1 eV for 29 (18%), by 1.12 eV at most, and only a higher one for 25. It found one for 1 of the 2 that had none.", "In 14 random cases with no spin in the narrower cells, VASP's r²SCAN+rVV10 gave the saddles' heights over their two ends within 0.008 eV of this program's on average (1.0% of their mean size), and 0.04 eV at worst."], "search": "The learned potential PET-MAD relaxed 56 starts, and then 32 changes to the lowest. Another learned potential relaxed the lowest again. DFT relaxed 5 of the proposed structures.", "reaction": "CH3(g) → CH3*", "its_energy_eV": {"covered": {"rev-vdW-DF2": -2.23, "r²SCAN+rVV10": -2.35, "optB88-vdW": -2.1, "RPBE": -1.39, "range": "0.96 eV, 48% of their mean size (0.25 eV without RPBE)", "signs": "agree"}, "clean": {"rev-vdW-DF2": -2.68, "r²SCAN+rVV10": -2.65, "optB88-vdW": -2.58, "RPBE": -2.04}}, "rise_from_the_clean_face_eV": {"rev-vdW-DF2": 0.45, "r²SCAN+rVV10": 0.3, "optB88-vdW": 0.47, "RPBE": 0.65, "range": "0.35 eV, 75% of their mean size (0.17 eV without RPBE)", "signs": "agree"}, "in_rev-vdW-DF2": {"bonded": "C to 3 Mo", "bonded_on_the_clean_face": "C to 3 Mo", "bonds_to_the_slab_Å": {"C1–Mo(s)": [2.3, 2.45, 2.45]}, "own_bonds_Å": {"C1–H2": 1.12, "C1–H3": 1.13, "C1–H4": 1.11}, "bader_charge_e": -0.42, "bader_charges_e": {"C1": -0.51, "H2": 0.02, "H3": 0.0, "H4": 0.07}, "work_function_eV": {"the_layer_alone": 5.54, "with_it": 5.14}, "wavenumbers_cm-1": "226 267 380 399 500 635 1242 1291 1345 2659 2758 2908", "to_the_nearest_spectators_Å": ["H2–F(l) 2.53", "C1–F(l) 2.81", "H3–F(l) 3.15"], "structure_Å": "C1 0.00 0.00 1.75; H2 0.07 -1.05 2.12; H3 0.98 0.46 2.07; H4 -0.75 0.48 2.41; Mo(s) -0.33 -1.68 -0.01; Mo(s) -1.22 0.90 0.02; Mo(s) 1.47 0.74 -0.07; F(l) -1.97 -2.38 1.43; F(l) -0.94 2.64 1.53; F(l) 1.92 3.43 1.63"}, "run_times": ["a search for a fragment's layers with the learned potential PET-MAD (90 atoms): 5,253 s on 16 vCPUs (AMD EPYC).", "anneals by molecular dynamics, and relaxations with a learned potential, and not DFT (72 atoms): 98 s on one shared H100.", "relaxations with a learned potential, and not DFT, 2 runs (72 to 76 atoms): 1 to 2 s each on one shared H100.", "rev-vdW-DF2 relaxation of a slab in our DFT code, 10 runs (72 to 76 atoms): 40 to 170 s each on 16 vCPUs (AMD EPYC, Intel Xeon).", "rev-vdW-DF2 single point on a slab in our DFT code, with a search for lower electronic states, 3 runs (72 to 76 atoms): 21 to 421 s each on 16 vCPUs (AMD EPYC).", "a search for a fragment's poses with the learned potential PET-MAD (68 atoms): 51 s on 16 vCPUs (AMD EPYC).", "a search for a fragment's poses among spectators with the learned potential PET-MAD (76 atoms): 230 s on 16 vCPUs (AMD EPYC).", "r²SCAN+rVV10 single point on a slab in our DFT code, with a search for lower electronic states, 2 runs (72 to 76 atoms): 111 to 264 s each on 16 vCPUs (AMD EPYC).", "optB88-vdW single point on a slab in our DFT code, with a search for lower electronic states, 2 runs (72 to 76 atoms): 48 to 70 s each on 16 vCPUs (AMD EPYC).", "RPBE single point on a slab in our DFT code, with a search for lower electronic states, 2 runs (72 to 76 atoms): 32 to 60 s each on 16 vCPUs (AMD EPYC).", "rev-vdW-DF2 force constants of an adsorbate by finite differences in our DFT code (76 atoms): 530 s on 16 vCPUs (AMD EPYC)."]}